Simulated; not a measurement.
{"formula": "Mg4InSn4", "space_group": "I4/m", "property": "plasma frequency and Fermi velocity", "method": {"name": "r²SCAN", "program": "The DFT code and BoltzTraP2 26.3.1", "known_error": "In our tests on 28 metals, its plasma frequencies missed the measured ones by 13% in the median and were mostly too high, most of all in the magnets Fe and FeSn, at 1.7 and 2.6 times the measured."}, "notes": ["BoltzTraP2 interpolated the bands from 2639 irreducible k-points. The sums over the Fermi surface are at 300 K, without spin–orbit coupling. The plasma frequency is Drude's, unscreened. All electrons are taken to have one mean free path λ, which isn't calculated. Correlations that make electrons heavier are left out.", "The remaining notes are on the crystal's structure and ground state.", "r²SCAN puts grey tin, the reference for Sn, about 0.1 eV per atom too far below white tin, the metal (against the real difference in Mehl et al., arXiv:2010.07168). So a metal's formation energy can be about 0.1 eV too high for each Sn atom, as our fit to measured intermetallics also finds, with a wide scatter. That changes its energy above the hull only where elemental Sn is a competing phase."], "structure": {"cell": {"a": 11.167, "c": 3.491}, "sites": [["Mg", "8h", 0.3149, 0.361, 0], ["In", "2a", 0, 0, 0], ["Sn", "8h", 0.0464, 0.3192, 0]], "relaxed_in": "r²SCAN", "starting_structure": "a calculated one from the Alexandria database"}, "values": {"plasma_frequency_eV": 6.56, "rms_fermi_velocity_1e5_m_per_s": 9.44, "resistivity_times_mean_free_path_1e-16_ohm_m2": 11.5, "lowest_plasma_frequency_eV": 6.07, "highest_plasma_frequency_eV": 7.45, "resistivity_times_mean_free_path_along_best_axis_1e-16_ohm_m2": 9.31, "resistivity_times_mean_free_path_along_worst_axis_1e-16_ohm_m2": 13.1}, "ground_state": {"method": "r²SCAN", "program": "dft", "energy_above_hull_meV_per_atom": 167, "magnetic_order": "none"}, "notes_on_the_results": {"notes": ["The plasma frequency is 6.07 eV in the ab plane and 7.45 along c, with a root mean square of 6.56. On their own k-mesh, these sums have 0.45 states per eV and atom at the Fermi level.", "The resistivity times λ is 13.1 × 10⁻¹⁶ Ω m² in the ab plane and 9.31 along c, with a harmonic mean of 11.5."]}, "run_times": {"this_property": ["r²SCAN single point with band energies, 10 runs (9 atoms, 324 k-points): from 8 s (bands at 143 k-points) to 24 s (bands at 1,319 k-points) on 16 vCPUs, summing to 2.5 min.", "BoltzTraP2, band interpolation and Boltzmann transport, 5 runs (9 atoms, 9 bands): from 15 s (53 irreducible k-points) to 52 s (2,639 irreducible k-points) on 4 vCPUs (Intel Xeon), summing to 2.0 min.", "Together these used 48 vCPU-minutes."]}}